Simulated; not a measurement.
{"formula": "Ba3V4O13", "space_group": "C2/c", "property": "vacancy", "of": {"defect": "V vacancy", "site": ["V", "8f", 0.0904, 0.1929, -0.0018], "charge": 0}, "method": {"name": "r²SCAN supercell, relaxed in a fixed cell", "program": "dft", "known_error": "In 25 pure metals the vacancy's energy was 0.3 eV from the measured one on average and up to 1.1 eV off, and five vacancies other than O's in compounds with a gap were 0.2 to 1.1 eV too low; no alloy or metallic compound was checked, and of magnetic compounds only two oxides, whose O vacancies were 0.3 and 0.9 eV too high."}, "notes": ["It is in a supercell of 120 atoms that repeats every 10.2 Å.", "In the compound the chemical potential of V is at most its element's, and wherever it is lower, the vacancy costs less by as much.", "Only the neutral defect was calculated, though in a crystal with a gap a charged one may cost less.", "An element's sites are numbered in the order in which the structure lists them.", "The remaining notes are on the crystal's structure and ground state.", "In our tests on thirteen oxides of pentavalent V, the gap in r²SCAN was from 13% narrower than the measured one to 30% wider, and more often wider."], "structure": {"cell": {"a": 15.966, "b": 8.878, "c": 10.243, "beta": 111.6}, "sites": [["Ba", "4e", 0, 0.1001, 0.25], ["Ba", "8f", 0.2028, 0.1713, 0.6899], ["V", "8f", 0.0904, 0.1929, -0.0018], ["V", "8f", 0.1108, 0.4769, 0.3646], ["O", "4e", 0, 0.4228, 0.25], ["O", "8f", 0.0198, 0.1585, 0.5459], ["O", "8f", 0.1107, 0.3933, -0.0063], ["O", "8f", 0.1297, 0.096, 0.8914], ["O", "8f", 0.1438, 0.1379, 0.166], ["O", "8f", 0.162, 0.3188, 0.4357], ["O", "8f", 0.1668, 0.4517, 0.7725]], "relaxed_in": "r²SCAN", "starting_structure": "a measured one from the Crystallography Open Database"}, "values": {"formation_energy_with_its_atom_put_in_its_element_eV": 11.15, "the_same_with_no_atom_moved_eV": 16.71, "element_as": "bcc V (space group Im-3m)", "change_of_net_moment_muB": 1.0}, "ground_state": {"method": "r²SCAN", "program": "dft", "energy_above_hull_meV_per_atom": 2, "magnetic_order": "none"}, "notes_on_the_results": {"notes": ["Of the sites that DFT relaxed, the cheapest is V1.", "Relaxing moves the nearest atoms: 4 O by between 1.15 Å inwards and 0.49 Å outwards. That counts only the distance from the site, and the whole move is up to 1.85 Å. The distances that shorten by 0.4 Å or more, to under 3.6 Å, are 1 Ba–O from 3.55 to 2.81 Å, 2 O–O from 2.73 to 1.34 Å, 1 Ba–O from 3.70 to 3.09 Å, 1 Ba–O from 4.55 to 3.44 Å, 1 O–O from 2.76 to 2.24 Å, 1 O–O from 3.57 to 3.10 Å and 3 more, which may include new bonds.", "The crystal's gap in r²SCAN is 3.38 eV, and the vacancy leaves 3.0 electrons in it, about 0.5 eV above the valence band, and 1.0 empty states in it, about 2.5 eV above the valence band.", "A learned potential (PET-OMat) gave DFT its first guesses. It also pushed the atoms around this vacancy to look for other minima, and found three low ones. One of those led DFT to the form that counts. Such a search can miss a still lower one. 12 further starting structures for DFT had a new bond or two between the vacancy's anions. Those gave no clearly lower form. Also relaxed: V1 from its first guess, 0.09 eV higher (its largest move is O's 1.49 Å, its shortest new contact is O–O at 1.34 Å and its highest filled level lies about 0.8 eV above the valence band); V2 from a pushed guess, 0.15 eV higher (its largest move is O's 2.50 Å, its shortest new contact is O–O at 1.27 Å and its highest filled level lies about 0.6 eV above the valence band); V1 from another pushed guess, 0.18 eV higher (its largest move is O's 3.03 Å, its shortest new contact is O–O at 1.35 Å and its highest filled level lies about 0.9 eV above the valence band); V2 from its first guess, 0.21 eV higher; V2 from another pushed guess, 0.30 eV higher; V2 from another pushed guess, 0.42 eV higher; V1 from a starting structure with bonded anions, 0.65 eV higher; V2 from a starting structure with bonded anions, 0.69 eV higher; V2 from another pushed guess, 0.76 eV higher; V1 from a starting structure with bonded anions, 1.16 eV higher; V2 from a starting structure with bonded anions, 1.19 eV higher."]}, "run_times": {"this_property": ["The learned potential PET-OMat, relaxations of a supercell with a vacancy (119 atoms, 2 defect positions): 13 min on 16 vCPUs (AMD EPYC).", "r²SCAN relaxation in a fixed cell, 49 runs (4 k-points): from 88 s (119 atoms, 10 steps) to 6.7 min (119 atoms, spin-polarised, 21 steps) on 16 vCPUs (AMD EPYC), summing to 2.4 h.", "r²SCAN single point, 54 runs: from 13 s (40 atoms, 3×3×3 k-mesh) to 3.2 min (119 atoms, 4 k-points, spin-polarised) on 16 vCPUs (AMD EPYC), summing to 78 min.", "r²SCAN single point (40 atoms, 12 k-points): 20 s on 4 vCPUs (AMD EPYC).", "Together these used 62 vCPU-hours.", "Its runs, timed or not, include those on the perfect crystal, but not any shared ones behind its element's energy."]}}